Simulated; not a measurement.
{"formula": "Y2ScRhGa3Sn2", "space_group": "Amm2", "property": "electric field gradients and quadrupole couplings", "method": {"name": "r²SCAN", "program": "dft", "known_error": "In our tests on 74 crystals, 83 quadrupole couplings of various elements lay typically 10% from the measured ones, and within 25% four times in five, though small ones can be far off."}, "notes": ["The gradients are for atoms at rest. Vzz is the tensor's principal value of largest size. A coupling is the size of eQVzz/h, for the isotope's tabulated quadrupole moment Q (Stone, IAEA, INDC(NDS)-0833, 2021). A site's number counts its element's sites in the structure's order.", "Spin–orbit coupling is left out, which can move the gradients at and beside Sn. In our tests it moved some heavy elements' by next to nothing, and Bi's in Bi₂Se₃ by over half."], "caution": "Some of these results are doubtful; see the notes after them.", "structure": {"cell": {"a": 4.272, "b": 12.098, "c": 7.307}, "sites": [["Y", "4d", 0, 0.1982, 0], ["Sc", "2a", 0, 0, 0.4264], ["Rh", "2a", 0, 0, 0.7866], ["Ga", "2b", 0.5, 0, 0.0082], ["Ga", "4e", 0.5, 0.1148, 0.6855], ["Sn", "4e", 0.5, 0.1565, 0.3]], "relaxed_in": "r²SCAN", "starting_structure": "a calculated one from the Open Quantum Materials Database"}, "values": {"sites": {"Y": {"Vzz_1e21_V_per_m2": 1.99, "asymmetry": 0.45}, "Sc": {"Vzz_1e21_V_per_m2": 0.76, "asymmetry": 0.19, "isotope": "45Sc", "quadrupole_coupling_size_MHz": 4.07, "highest_NQR_line_MHz": 0.869}, "Rh": {"Vzz_1e21_V_per_m2": -2.53, "asymmetry": 0.62}, "Ga1": {"Vzz_1e21_V_per_m2": -9.02, "asymmetry": 0.39, "Vzz_axis": "along a", "isotope": "69Ga", "quadrupole_coupling_size_MHz": 37.3, "highest_NQR_line_MHz": 19.1}, "Ga2": {"Vzz_1e21_V_per_m2": -9.32, "asymmetry": 0.23, "Vzz_axis": "along a", "isotope": "69Ga", "quadrupole_coupling_size_MHz": 38.6, "highest_NQR_line_MHz": 19.4}, "Sn": {"Vzz_1e21_V_per_m2": -16.6, "asymmetry": 0.07}}}, "ground_state": {"method": "r²SCAN", "program": "dft", "energy_above_hull_meV_per_atom": 54, "magnetic_order": "none"}, "notes_on_the_results": {"notes": ["By Löwdin's projections, Ga1's p orbital along the axis of Vzz holds 0.93 electrons, and the two across it 0.68 each on average; Ga2's p orbital along the axis of Vzz holds 0.95 electrons, and the two across it 0.68 each on average. These counts move charge from anions to cations, so they compare only between sites with like neighbours, and to about 0.03 electron. In our tests such counts followed large changes of a gradient, but not always those of about 10%.", "At Y, Sc, Rh and Sn, a coarser mesh of k-points may change the gradient by up to a quarter, or by 0.04 × 10²¹ V/m² where it is small."]}, "run_times": {"this_property": ["r²SCAN single point with electric field gradients, 2 runs (9 atoms): 21 s (1,008 k-points) and 37 s (2,112 k-points) on 16 vCPUs (AMD EPYC).", "r²SCAN single point (9 atoms, 448 k-points): 61 s on 4 vCPUs (AMD EPYC).", "Together these used 20 vCPU-minutes."]}}